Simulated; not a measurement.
{"formula": "AgSbO3", "space_group": "Fd-3m", "property": "relaxed structure and ground state", "method": {"name": "PBE", "program": "dft", "in_general": "The crystal is relaxed with density functional theory in a plane-wave PAW code, using PBE, a GGA functional, with spin. DFT starts from a learned potential's guess (PET-MAD or PET-OMat) where that lies near the starting structure, and from the starting structure too where the guess goes far. A few collinear magnetic orders are tried wherever a moment survives, and the relaxation keeps the starting symmetry unless such an order lowers it. All this is at 0 K, for perfectly ordered crystals, without zero-point energy, spin–orbit coupling, a Hubbard U or long-range dispersion forces."}, "structure": {"origin_choice": 2, "cell": {"a": 10.431}, "sites": [["Ag", "16c", 0, 0, 0], ["Sb", "16d", 0.5, 0.5, 0.5], ["O", "48f", 0.4245, 0.125, 0.125]], "relaxed_in": "PBE", "starting_structure": "a measured one from the Crystallography Open Database", "before_relaxation": {"space_group": "Fd-3m", "origin_choice": 2, "cell": {"a": 10.244}, "sites": [["Ag", "16c", 0, 0, 0], ["Sb", "16d", 0.5, 0.5, 0.5], ["O", "48f", 0.426, 0.125, 0.125]]}}, "values": {"volume_Å3_per_atom": 14.19, "density_g_per_cm3": 6.5, "formation_energy_eV_per_atom": -0.942, "band_gap_eV": 0.1, "least_direct_gap_eV": 0.1, "magnetic_order": "none"}, "measured": ["Measured at 298 K: a = 10.244 Å (Laurita et al., Inorganic Chemistry, 2013; COD 4336321). The relaxed volume is 5.6% larger. In the measured cell, the relaxed fractional coordinates put every atom within 0.02 Å of its measured place."], "notes_on_the_results": {"notes": ["Relaxed AgSbO₃: space group Fd-3m, 20 atoms in the primitive cell, 14.19 Å³ per atom, 6.50 g/cm³", "Neighbours: Ag has 6 O at 2.59 Å. Sb has 6 O at 2.01 Å [SbO₆ octahedron, angles 85 to 95°]. O has 2 Sb at 2.01 Å (134° apart) and 2 Ag at 2.59 Å. The shortest Ag–Ag distance is 3.69 Å, Ag–Sb 3.69 Å and Sb–Sb 3.69 Å.", "Formation energy: −0.942 eV per atom, from fcc Ag (space group Fm-3m), rhombohedral Sb (space group R-3m) and O₂ molecules.", "Magnetism: no moments. No lower state came from starting with parallel or opposed spins.", "Band gap (PBE): 0.10 eV, direct, at Γ. The valence bands are as high at L, to within 0.01 eV."]}, "run_times": {"this_calculation": ["PBE single point, 5 runs (20 atoms): from 7 s (4×4×4 k-mesh, light settings) to 16 s (4×4×4 k-mesh, spin-polarised, light settings) on 4 vCPUs (AMD EPYC), summing to 52 s.", "PBE relaxation, 2 runs (20 atoms): 10 s (4×4×4 k-mesh, 6 steps) and 10 s (5×5×5 k-mesh, 2 steps) on 4 vCPUs (AMD EPYC).", "PBE single point with band energies, 3 runs (20 atoms, 5×5×5 k-mesh): from 8 s (bands at 2 k-points) to 15 s (bands at 33 k-points) on 4 vCPUs (AMD EPYC), summing to 33 s.", "Together these used 7.0 vCPU-minutes."]}}